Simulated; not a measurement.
{"formula": "Y2O3", "space_group": "C2/m", "property": "point defect", "of": {"defect": "C on O's site", "site": ["O", "2a", 0, 0, 0]}, "method": {"name": "DD-RSH-CAM supercell at one k-point, with the atoms held where r²SCAN left them after a search in PBEsol, and corrected for its size", "program": "VASP 6.6.1, with our DFT code for the band gap and the permittivities, and pydefect 0.10.1 for the correction", "known_error": "Four deep acceptors' levels were 0.4 to 1.2 eV deeper than measured."}, "notes": ["In our tests on nine oxides of Zn, Cd or main-group metals, DD-RSH-CAM's gap was always wider than the measured one, by 0.7 eV on average. So this gap may be too wide, and levels may lie nearer one edge or both than is given.", "The remaining notes are on the crystal's structure and ground state.", "A real form can lie above another if it is made at high pressure or temperature. DFT can also misrank two forms, as r²SCAN puts rutile above anatase, and hcp Co above bcc.", "The gap in r²SCAN is typically 20 to 30% too narrow, by our tests."], "caution": "Some of these results are doubtful; see the notes after them.", "values": {"host_band_gap_eV": 6.93, "stable_charges": null, "transition_levels": [{"charges": "+4/+3", "above_valence_band_eV": 3.21, "below_conduction_band_eV": 3.72}, {"charges": "+3/0", "above_valence_band_eV": null, "below_conduction_band_eV": null}, {"charges": "0/-1", "above_valence_band_eV": 3.87, "below_conduction_band_eV": 3.06}, {"charges": "-1/-2", "above_valence_band_eV": 4.52, "below_conduction_band_eV": 2.4}]}, "structure": {"cell": {"a": 13.947, "b": 3.489, "c": 8.613, "beta": 100.2}, "sites": [["Y", "4i", 0.1353, 0, 0.4875], ["Y", "4i", 0.1906, 0, 0.137], ["Y", "4i", 0.4671, 0, 0.1866], ["O", "2a", 0, 0, 0], ["O", "4i", 0.0291, 0, 0.6569], ["O", "4i", 0.2934, 0, 0.3767], ["O", "4i", 0.3254, 0, 0.0302], ["O", "4i", 0.3724, 0, 0.7177]], "relaxed_in": "r²SCAN", "starting_structure": "a calculated one from the Materials Project"}, "ground_state": {"method": "r²SCAN", "program": "our DFT code", "energy_above_hull_meV_per_atom": 34, "magnetic_order": "none"}, "notes_on_the_results": {"notes": ["Charges from +4 to −2 were calculated, in a supercell of 75 atoms whose images lie 10.2 Å apart. There, at one mean-value k-point, away from Γ, VASP relaxed 23 defect structures with PBEsol, and then, with r²SCAN, the best at each charge that the defect held. A relaxation stops, often at its first step in the second functional, once it is predicted to gain under 4 meV more in the first or 8 meV in the second, and that gain is counted. One that runs out of steps may have up to 50 meV left. The size correction (after Kumagai and Oba) uses a static permittivity of 17 to 26 by axis. Of three sites it is on the one that is lowest at a charge of −2, by 1.07 and 1.23 eV in PBEsol. Its other charges were started only there, and on another site its levels may differ. Of the five sites that O has, only three were calculated.", "VASP then ran DD-RSH-CAM on eight of the defect's structures and on the perfect cell, with the atoms held. Those are the states that were stable in r²SCAN or might become so, and the hybrid hasn't tested any other charge. The valence-band top is the perfect cell's highest level, moved by r²SCAN's step from its k-point to the true top, and the gap of 6.9 eV is DD-RSH-CAM's by our DFT code. DD-RSH-CAM's share of exact exchange falls from 100% at short range to 25% at long range, which is the inverse of the crystal's electronic permittivity, and is half way between at 0.3 Å.", "The study in r²SCAN has these doubts. The closed shell at a charge of +2 came out unstable beside a stable open one, from whose structure it wasn't started. So a lower form or spin of it may have been missed, and its energy and levels aren't settled. The hybrid ran only on its structures, so a level beside a charge of +2 isn't settled here either.", "As the Fermi level rises through the gap, the defect's charge seems to go from +4 to +3, then 0, then −1, then −2. (+4/+3) lies 3.21 eV above the valence-band top and 3.72 eV below the conduction-band bottom. (+3/0) isn't settled, and came out 3.55 eV above the valence-band top and 3.38 eV below the conduction-band bottom. It takes more than one electron at once (negative U), and there the charge +2 lies 0.63 eV higher and +1 lies 0.33 eV higher. (0/−1) lies 3.87 eV above the valence-band top and 3.06 eV below the conduction-band bottom. (−1/−2) lies 4.52 eV above the valence-band top and 2.40 eV below the conduction-band bottom.", "Counting from the valence-band top, the study from r²SCAN's energies, in HSE06's gap of 5.6 eV, has (+4/+3) at 2.25 eV; (+3/0) at 2.47 eV; (0/−1) at 2.92 eV; (−1/−2) at 3.64 eV. That puts (+4/+3) 3.36 eV, (+3/0) 3.13 eV, (0/−1) 2.68 eV and (−1/−2) 1.97 eV below HSE06's conduction-band bottom. Not all of that study's levels are settled.", "At a charge of −2, it has 6 Y at 2.42 to 2.55 Å, where O had 6 Y at 2.47 to 2.71 Å. At a charge of −1, with one unpaired electron and 56% of the atoms' spin on one C, it has 6 Y at 2.47 to 2.63 Å, where O had 6 Y at 2.47 to 2.71 Å. At a charge of 0, with two unpaired electrons and 63% of the atoms' spin on one C, it has 6 Y at 2.54 to 2.73 Å and 6 O at 3.05 Å, where O had 6 Y at 2.47 to 2.71 Å and 6 O at 3.05 Å. At a charge of +3, with one unpaired electron and 51% of the atoms' spin on one C, it has 2 O at 1.41 Å and 3 Y at 2.33 to 2.53 Å, where O had 6 Y at 2.47 to 2.71 Å (of which 3 Y are now 3.84 to 4.28 Å away), and lies 1.8 Å off the site. At a charge of +4, it has 2 O at 1.33 Å and 3 Y at 2.48 to 2.54 Å, where O had 6 Y at 2.47 to 2.71 Å (of which 3 Y are now 4.07 to 4.38 Å away), and lies 2.0 Å off the site.", "At a charge of +4, DD-RSH-CAM leaves a force of 1.6 eV/Å, net of any in the perfect cell, on an atom, so that state might gain up to some tenths of an eV by relaxing.", "No charge more positive than +4 was calculated, though it may reach one, so a level may be missing. Each charge's spin was chosen in PBEsol, at a k-point that splits degenerate levels, so a higher one may be the true one. At a charge of +4 it has moved so far that it is really an interstitial beside a vacancy. Only the nearest neighbours are listed, so longer bonds may be left out.", "The remaining notes are on the crystal's structure and ground state.", "The crystal lies 34 meV per atom above another structure of this formula, a measured one (COD 1513300) in space group Ia-3."]}, "run_times": {"this_property": ["Our DFT code, r²SCAN DFPT permittivity and Born charges with their ground state (15 atoms, 60 k-points, further k-points of its own for the field's response): 17 s on 4 vCPUs (AMD EPYC).", "Our DFT code, RPA@r²SCAN dielectric matrix at one q-point with its ground state (15 atoms, 3 k-points, 860 empty bands, 150 eV screening cutoff): 9 s on 16 vCPUs (AMD EPYC).", "Our DFT code, DD-RSH-CAM single point (15 atoms, 36 k-points): 32 s on 16 vCPUs (AMD EPYC).", "Our DFT code, DD-RSH-CAM's screened stand-in single point with band energies (15 atoms, 36 k-points, bands at 3 k-points): 73 s on 16 vCPUs (AMD EPYC).", "Our DFT code, r²SCAN single point (15 atoms, 60 k-points): 8 s on 4 vCPUs (AMD EPYC).", "Our DFT code, HSE06 single point with band energies (15 atoms, 36 k-points, bands at 3 k-points): 51 s on 16 vCPUs (AMD EPYC).", "Our DFT code, r²SCAN single point with band energies (15 atoms, 108 k-points, bands at 4 k-points): 9 s on 4 vCPUs (AMD EPYC).", "Our DFT code, r²SCAN DFPT Γ-point phonons, permittivity and Born charges with their ground state (15 atoms, 60 k-points, further k-points of its own for the field's response): 31 s on 16 vCPUs (Intel Xeon).", "pydefect, finite-size charge corrections, 37 runs: 2 to 5 s each on 4 vCPUs, summing to 99 s.", "Its runs, timed or not, include those on the perfect crystal, and the semilocal search for the defect's structures."]}}